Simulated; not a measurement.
{"formula": "BaRuAsF", "space_group": "P4/nmm", "property": "electric field gradients and quadrupole couplings", "method": {"name": "r²SCAN", "program": "dft", "known_error": "In our tests on 74 crystals, 83 quadrupole couplings of various elements lay typically 10% from the measured ones, and within 25% four times in five, though small ones can be far off."}, "notes": ["The gradients are for atoms at rest. Vzz is the tensor's principal value of largest size. A coupling is the size of eQVzz/h, for the isotope's tabulated quadrupole moment Q (Stone, IAEA, INDC(NDS)-0833, 2021)."], "caution": "Some of these results are doubtful; see the notes after them.", "structure": {"origin_choice": 2, "cell": {"a": 4.196, "c": 9.34}, "sites": [["Ba", "2c", 0.25, 0.25, 0.3313], ["Ru", "2a", 0.75, 0.25, 0], ["As", "2c", 0.25, 0.25, 0.8675], ["F", "2b", 0.75, 0.25, 0.5]], "relaxed_in": "r²SCAN", "starting_structure": "a calculated one from the Alexandria database"}, "values": {"sites": {"Ba": {"Vzz_1e21_V_per_m2": -7.79, "asymmetry": 0.0, "isotope": "137Ba", "quadrupole_coupling_size_MHz": 44.5, "highest_NQR_line_MHz": 22.2}, "Ru": {"Vzz_1e21_V_per_m2": 3.18, "asymmetry": 0.0, "isotope": "101Ru", "quadrupole_coupling_size_MHz": 35.4, "highest_NQR_line_MHz": 10.6}, "As": {"Vzz_1e21_V_per_m2": -5.37, "asymmetry": 0.0, "Vzz_axis": "along c", "isotope": "75As", "quadrupole_coupling_size_MHz": 40.4, "highest_NQR_line_MHz": 20.2}, "F": {"Vzz_1e21_V_per_m2": 1.26, "asymmetry": 0.0}}}, "ground_state": {"method": "r²SCAN", "program": "dft", "energy_above_hull_meV_per_atom": 0, "magnetic_order": "none"}, "notes_on_the_results": {"notes": ["By Löwdin's projections, As's p orbital along the axis of Vzz holds 1.26 electrons, and the two across it 1.15 each on average. These counts move charge from anions to cations, so they compare only between sites with like neighbours, and to about 0.03 electron. In our tests an imbalance of under 0.2 electron followed the gradient poorly.", "At Ba, Ru and F, a coarser mesh of k-points may change the gradient by up to a quarter, or by 0.04 × 10²¹ V/m² where it is small."]}, "run_times": {"this_property": ["r²SCAN single point with electric field gradients (8 atoms, 2,352 k-points): 13 s on 16 vCPUs (AMD EPYC).", "r²SCAN single point with electric field gradients (8 atoms, 1,152 k-points): 20 s on 4 vCPUs (AMD EPYC).", "r²SCAN single point (8 atoms, 576 k-points): 20 s on 4 vCPUs (AMD EPYC).", "Together these used 6.1 vCPU-minutes."]}}